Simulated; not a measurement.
{"material": "amorphous SiO₂/largely crystalline HfO₂ with an oxide layer of 50% Sr and 50% Y", "family": "dipole layers between amorphous silica and largely crystalline hafnia", "design": {"dopant": "Sr", "codopant": "Y", "share": 50}, "added_cations_1e14_per_cm2": {"Sr": 3.63, "Y": 3.63}, "method": "Learned potentials made this structure. NEP89 quenched the two films, and PET-MAD relaxed them, and then, with every mass set to 25 u, melted the middle of the stack at 5000 K, held it at 3200 K for 4.5 ps, cooled it to 1400 K in 9 ps and then to 100 K, and relaxed it. r²SCAN at 500 eV (PAW, Γ point, dipole correction) then relaxed it for up to 12 steps, towards 0.12 eV/Å. Atoms tagged 0 stayed where the potentials put them, and those tagged 2 moved as one body. The undoped stacks' and crystalline oxides' values were calculated beforehand in the DFT code, with the same PAW files. A threshold shift is the vacuum step of a blank, which is the same stack with a layer of HfO₂, less this stack's.", "check_against_measurements": "This method missed its check: for six elements, differences between mean shifts were 0.32 V off, where 0.25 was allowed and predicting no change gives 0.44. That supports a large change's direction, and not its size. The other quantities are unchecked. Measured with Sr alone, in other stacks: the most negative of five caps of unknown dose (Kirsch et al., Applied Physics Letters, 2008), whose shifts were 0.25 to 0.6 V in size (Sivasubramani et al., VLSI Symposium 2007). Measured with Y alone, in other stacks: −0.14 V for 0.1 nm of its oxide, and −0.22 V for 0.7 nm (Zheng et al., IEEE Transactions on Electron Devices, 2022).", "limits": "There is no silicon channel, gate metal or fixed charge, and the layer was put at the interface by hand. The potentials have no explicit long-range electrostatics. PET-MAD's energies favour large dipoles more than r²SCAN's do, so it probably exaggerates differences between layers. The slab's free faces can set its gap. The melt's height is fixed by an assumed volume for each oxide, which the added thickness mostly repeats.", "note": "This is one small glass. Its step scatters from glass to glass by 0.6 to 1.2 V, depending on the layer, so only the mean of many is a prediction. A state's shares are as the DFT code divides it among the atoms, and another division would give other shares.", "zero_of_the_shifts": "The blank only adds HfO₂ to HfO₂, which should shift nothing, yet its vacuum step lies 0.26 ± 0.05 V from that of the stack with no layer, for an unknown cause. So the zero of these shifts is unsure by about that much, and those from the blank were mostly more negative than the measured ones.", "threshold_shift_of_all_cells_V": {"mean": -0.611, "standard_error": 0.078, "cells": 128, "mean_from_the_stack_with_no_layer": -0.346}, "r2SCAN": {"vacuum_step_hafnia_less_silica_eV": -2.036, "slab_gap_eV": 2.761, "highest_filled_state_shares": {"O": 0.94, "Si": 0.04, "Hf": 0.0, "Sr": 0.02, "Y": 0.0}, "lowest_empty_state_shares": {"O": 0.4, "Si": 0.0, "Hf": 0.6, "Sr": 0.0, "Y": 0.0}, "threshold_shift_V": 0.13, "largest_force_left_eV_per_angstrom": 0.068, "dopants": {"Sr": {"effective_coordination_number": 4.0, "oxygen_bond_angstrom": 2.461, "share_of_its_oxygens_on_Si": 0.69, "share_of_its_oxygens_on_Hf": 0.23}, "Y": {"effective_coordination_number": 5.93, "oxygen_bond_angstrom": 2.298, "share_of_its_oxygens_on_Si": 0.4, "share_of_its_oxygens_on_Hf": 0.6}}, "Si_O_Si_bridges": 42, "oxygens_on_one_Si": 12, "O_O_bonds": 0}, "structure_from_the_learned_potentials": {"cell_angstrom": [10.5, 10.5, 29.0], "elements": "O O O O O Si O Si O O O O Si O Si O Si O Si O O O O Si O Si Si Si O Si O O O Si O Si Si O Si Si O O Si O O Si O Si O O O O O O O Si Si O O O O Si O O O O O O Si O O Si O Hf O O O O Hf Hf O O Hf O O Hf O O Hf O Hf O O O O O Hf O Hf O O O O O O O Hf O O O Hf Hf Hf O O Hf O Hf Hf O O O Hf Hf Hf O O O O O O Hf Hf Hf O O Hf O O O O O O Hf O Sr Y Y Y O O O O Sr O Sr O O O Y Sr O", "tags": "000101110101011001100000000101101110000000101101110011000101111110111101122221211211221121212222121122221221211221121212221111222112111211111212111111111111111111", "positions_angstrom": [[1.98, 3.914, 7.832], [7.871, 2.614, 7.95], [5.545, 5.747, 6.454], [5.21, 8.071, 10.445], [4.013, 0.08, 5.874], [1.375, 5.319, 14.021], [3.516, 4.675, 10.547], [2.221, 5.6, 10.902], [9.98, 6.447, 5.072], [9.337, 1.003, 12.409], [4.756, 4.007, 8.222], [8.151, 2.786, 15.311], [0.583, 4.335, 8.562], [7.835, 8.199, 10.236], [7.808, 0.478, 12.793], [0.914, 9.46, 8.812], [7.845, 2.907, 6.335], [5.025, 7.949, 16.341], [2.042, 10.488, 9.453], [8.814, 4.104, 5.814], [8.344, 1.584, 5.5], [6.611, 7.559, 8.131], [1.002, 4.284, 5.418], [5.262, 9.753, 6.49], [1.362, 9.98, 6.298], [8.335, 0.04, 6.022], [10.143, 5.045, 5.913], [10.016, 0.541, 10.955], [5.351, 8.254, 5.867], [9.278, 6.992, 13.999], [4.908, 3.463, 14.62], [2.798, 0.661, 8.126], [6.727, 5.884, 10.27], [8.756, 8.479, 11.518], [5.408, 5.224, 16.451], [9.176, 7.733, 5.711], [5.084, 4.227, 6.652], [10.095, 8.07, 7.007], [2.203, 3.553, 6.244], [0.196, 9.522, 7.363], [6.27, 3.27, 6.084], [4.989, 9.603, 8.077], [7.504, 1.366, 15.714], [9.394, 0.018, 7.277], [8.891, 1.16, 9.925], [4.355, 3.543, 9.711], [2.123, 1.965, 5.939], [3.729, 8.34, 11.173], [9.333, 7.246, 12.358], [5.826, 3.487, 10.46], [6.756, 10.362, 6.361], [8.835, 9.25, 5.093], [3.992, 8.563, 12.739], [9.952, 9.43, 11.028], [10.26, 2.956, 8.734], [2.582, 0.539, 6.526], [6.294, 7.138, 6.584], [3.139, 9.718, 10.411], [7.734, 7.048, 5.903], [6.904, 4.445, 12.603], [8.352, 3.776, 10.351], [7.01, 4.466, 11.018], [9.916, 8.219, 14.858], [1.801, 5.37, 12.448], [1.047, 0.887, 10.482], [10.331, 5.324, 7.515], [3.83, 2.1, 10.105], [0.993, 5.146, 9.917], [8.785, 2.647, 9.279], [8.61, 0.686, 16.722], [3.7, 4.014, 5.836], [6.518, 7.39, 9.73], [0.315, 4.924, 17.999], [1.818, 7.379, 22.4], [5.316, 0.696, 23.928], [0.068, 1.009, 22.101], [5.315, 3.503, 23.866], [1.772, 4.904, 20.139], [8.819, 2.129, 22.395], [5.378, 1.456, 18.349], [7.992, 8.109, 17.702], [1.816, 0.696, 23.923], [3.552, 3.811, 19.774], [1.636, 10.113, 19.747], [5.32, 8.756, 23.874], [5.319, 7.38, 22.404], [10.28, 5.703, 14.2], [6.07, 1.263, 16.453], [3.569, 10.045, 23.499], [1.825, 7.576, 20.303], [0.07, 10.047, 23.497], [5.069, 5.062, 20.031], [3.568, 1.01, 22.108], [8.818, 5.944, 23.925], [5.313, 5.942, 23.927], [7.072, 8.788, 21.923], [1.914, 1.202, 18.11], [0.068, 6.262, 22.106], [8.511, 1.33, 18.737], [5.323, 8.124, 19.769], [1.816, 5.943, 23.921], [3.568, 6.263, 22.105], [1.814, 3.503, 23.86], [7.067, 6.264, 22.112], [1.76, 2.519, 16.682], [3.561, 3.533, 21.91], [0.065, 4.792, 23.49], [1.212, 10.172, 16.977], [0.068, 8.783, 21.919], [8.877, 4.843, 19.739], [0.092, 3.643, 19.762], [3.564, 4.793, 23.492], [5.317, 2.128, 22.399], [8.94, 2.327, 20.377], [3.328, 5.246, 18.03], [7.069, 10.046, 23.504], [5.241, 2.436, 20.248], [1.817, 2.128, 22.392], [7.27, 8.685, 19.479], [1.821, 8.754, 23.869], [8.817, 3.504, 23.864], [0.063, 3.534, 21.907], [1.734, 6.26, 18.669], [5.06, 6.589, 17.759], [0.135, 8.812, 19.884], [6.781, 0.124, 19.137], [7.066, 3.537, 21.913], [7.068, 1.014, 22.114], [8.82, 8.755, 23.877], [0.117, 7.576, 18.179], [3.099, 7.773, 18.135], [7.066, 4.794, 23.496], [6.872, 4.222, 19.878], [3.398, 9.01, 19.68], [8.846, 7.652, 20.296], [8.823, 0.697, 23.925], [8.854, 6.164, 18.106], [9.274, 10.009, 19.123], [3.813, 2.684, 18.066], [3.828, 0.106, 18.501], [1.837, 2.354, 20.04], [3.577, 8.786, 21.918], [6.564, 1.094, 12.039], [8.819, 7.382, 22.405], [2.688, 7.146, 10.751], [6.046, 8.442, 14.211], [6.866, 4.62, 14.904], [3.419, 4.007, 15.998], [10.292, 3.527, 16.16], [7.072, 2.809, 18.434], [7.481, 0.389, 14.405], [7.797, 9.339, 12.532], [10.293, 2.241, 18.235], [2.728, 8.42, 15.667], [7.734, 6.704, 14.374], [4.751, 2.592, 12.537], [6.901, 6.036, 18.713], [2.359, 6.129, 15.033], [1.406, 3.814, 14.596], [9.736, 9.265, 16.699], [5.571, 0.39, 9.786], [8.634, 5.108, 16.526]]}, "structure_after_r2SCAN": {"cell_angstrom": [10.5, 10.5, 29.0], "elements": "O O O O O Si O Si O O O O Si O Si O Si O Si O O O O Si O Si Si Si O Si O O O Si O Si Si O Si Si O O Si O O Si O Si O O O O O O O Si Si O O O O Si O O O O O O Si O O Si O Hf O O O O Hf Hf O O Hf O O Hf O O Hf O Hf O O O O O Hf O Hf O O O O O O O Hf O O O Hf Hf Hf O O Hf O Hf Hf O O O Hf Hf Hf O O O O O O Hf Hf Hf O O Hf O O O O O O Hf O Sr Y Y Y O O O O Sr O Sr O O O Y Sr O", "tags": "000101110101011001100000000101101110000000101101110011000101111110111101122221211211221121212222121122221221211221121212221111222112111211111212111111111111111111", "positions_angstrom": [[1.98, 3.914, 7.832], [7.871, 2.614, 7.95], [5.545, 5.747, 6.454], [5.284, 8.091, 10.485], [4.013, 0.08, 5.874], [1.377, 5.295, 13.895], [3.524, 4.721, 10.519], [2.244, 5.676, 10.82], [9.98, 6.447, 5.072], [9.335, 0.897, 12.351], [4.756, 4.007, 8.222], [8.125, 2.686, 15.015], [0.583, 4.335, 8.562], [7.933, 8.017, 10.161], [7.811, 0.321, 12.644], [0.914, 9.46, 8.812], [7.845, 2.907, 6.335], [5.037, 7.872, 16.114], [2.055, 10.489, 9.446], [8.814, 4.104, 5.814], [8.344, 1.584, 5.5], [6.611, 7.559, 8.131], [1.002, 4.284, 5.418], [5.262, 9.753, 6.49], [1.362, 9.98, 6.298], [8.335, 0.04, 6.022], [10.143, 5.045, 5.913], [10.028, 0.476, 10.898], [5.351, 8.254, 5.867], [9.288, 6.848, 13.857], [4.884, 3.338, 14.454], [2.798, 0.661, 8.126], [6.614, 5.806, 10.199], [8.849, 8.348, 11.418], [5.369, 5.12, 16.274], [9.176, 7.733, 5.711], [5.084, 4.227, 6.652], [10.095, 8.07, 7.007], [2.203, 3.553, 6.244], [0.196, 9.522, 7.363], [6.27, 3.27, 6.084], [4.989, 9.603, 8.077], [7.473, 1.293, 15.476], [9.394, 0.018, 7.277], [8.908, 1.118, 9.875], [4.304, 3.552, 9.697], [2.123, 1.965, 5.939], [3.761, 8.371, 11.113], [9.444, 7.104, 12.23], [5.789, 3.38, 10.415], [6.756, 10.362, 6.361], [8.835, 9.25, 5.093], [3.927, 8.54, 12.706], [9.998, 9.363, 10.952], [10.26, 2.956, 8.734], [2.582, 0.539, 6.526], [6.294, 7.138, 6.584], [3.175, 9.754, 10.391], [7.734, 7.048, 5.903], [6.853, 4.386, 12.52], [8.323, 3.736, 10.329], [6.952, 4.402, 10.946], [9.954, 8.075, 14.682], [1.806, 5.567, 12.365], [1.053, 0.874, 10.476], [10.331, 5.324, 7.515], [3.736, 2.122, 10.067], [0.995, 5.167, 9.896], [8.796, 2.622, 9.268], [8.594, 0.647, 16.477], [3.7, 4.014, 5.836], [6.525, 7.346, 9.717], [0.277, 4.882, 17.692], [1.781, 7.384, 22.096], [5.278, 0.7, 23.623], [0.03, 1.014, 21.797], [5.277, 3.508, 23.561], [1.714, 4.889, 19.845], [8.781, 2.133, 22.09], [5.341, 1.413, 18.089], [7.974, 8.087, 17.4], [1.778, 0.701, 23.618], [3.5, 3.788, 19.476], [1.6, 10.08, 19.453], [5.282, 8.761, 23.569], [5.281, 7.385, 22.1], [10.249, 5.527, 14.126], [6.036, 1.215, 16.204], [3.531, 10.049, 23.195], [1.784, 7.546, 19.997], [0.032, 10.051, 23.193], [5.035, 5.036, 19.708], [3.53, 1.015, 21.803], [8.781, 5.948, 23.62], [5.276, 5.947, 23.623], [7.034, 8.793, 21.618], [1.891, 1.158, 17.837], [0.03, 6.267, 21.801], [8.476, 1.299, 18.462], [5.282, 8.087, 19.533], [1.779, 5.947, 23.616], [3.53, 6.268, 21.8], [1.777, 3.508, 23.556], [7.03, 6.268, 21.808], [1.696, 2.432, 16.384], [3.524, 3.537, 21.606], [0.028, 4.797, 23.185], [1.206, 10.124, 16.707], [0.03, 8.788, 21.615], [8.85, 4.833, 19.451], [0.051, 3.624, 19.456], [3.526, 4.798, 23.187], [5.279, 2.133, 22.094], [8.892, 2.33, 20.081], [3.277, 5.173, 17.783], [7.032, 10.051, 23.199], [5.202, 2.416, 19.957], [1.779, 2.132, 22.087], [7.238, 8.644, 19.175], [1.783, 8.759, 23.564], [8.779, 3.509, 23.559], [0.025, 3.539, 21.602], [1.689, 6.224, 18.35], [5.01, 6.521, 17.527], [0.103, 8.784, 19.586], [6.736, 0.088, 18.859], [7.028, 3.542, 21.608], [7.03, 1.018, 21.809], [8.782, 8.76, 23.572], [0.075, 7.551, 17.884], [3.078, 7.719, 17.849], [7.028, 4.798, 23.192], [6.85, 4.207, 19.576], [3.364, 8.964, 19.38], [8.817, 7.63, 20.001], [8.785, 0.702, 23.62], [8.826, 6.137, 17.815], [9.227, 9.981, 18.852], [3.747, 2.615, 17.791], [3.804, 0.052, 18.223], [1.8, 2.338, 19.764], [3.539, 8.791, 21.613], [6.583, 0.922, 11.857], [8.781, 7.387, 22.101], [2.74, 7.198, 10.592], [6.073, 8.32, 14.018], [6.823, 4.522, 14.744], [3.383, 3.919, 15.779], [10.269, 3.49, 15.841], [7.032, 2.776, 18.152], [7.424, 0.236, 14.236], [7.868, 9.186, 12.426], [10.259, 2.209, 17.96], [2.753, 8.426, 15.338], [7.737, 6.596, 14.189], [4.721, 2.347, 12.448], [6.884, 6.054, 18.468], [2.28, 6.086, 14.991], [1.496, 3.75, 14.313], [9.735, 9.235, 16.431], [5.666, 0.607, 9.55], [8.554, 4.992, 16.316]]}, "run_times": ["melt and quench of 2 cells with the learned potential PET-MAD, 64 runs (162 atoms): 1,998 to 7,492 s each on 4 vCPUs (AMD EPYC, Intel Xeon).", "r²SCAN relaxation, 128 runs (162 atoms): 122 to 1,138 s each on 16 vCPUs (AMD EPYC, Intel Xeon).", "HSE06 single point, 4 runs (162 atoms): 464 to 1,174 s each on 16 vCPUs (AMD EPYC, Intel Xeon)."]}